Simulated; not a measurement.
{"formula": "Cs2SrEuSb2", "space_group": "P-4m2", "property": "Mössbauer parameters", "of": {"nucleus": "151Eu"}, "method": {"name": "r²SCAN+rVV10", "program": "dft", "known_error": "In our tests its isomer shifts missed 26 measured ones by 1.3 mm/s on average, of a range of 14."}, "notes": ["The parameters are for atoms at rest. Velocities are for the γ ray of 21.54 keV. The coupling is eQVzz, for the ground level's tabulated quadrupole moment Q of +903 mb (Stone, IAEA, INDC(NDS)-0833, 2021).", "The isomer shift is against EuF₃, from the density at the nucleus by a straight line that is fitted to the measured shifts of 26 sites. It spreads the shifts of Eu(II) about half as widely again as they are measured. For Eu(III) it has held only in oxides and a fluoride. Beside Cl and Br, r²SCAN left that ion partly divalent, and its shift 4 mm/s too low. We haven't compared this nucleus's calculated couplings with measured ones.", "Spin–orbit coupling is left out, which can move the gradients at and beside Eu and Sb. In our tests it moved some heavy elements' by next to nothing, and Bi's in Bi₂Se₃ by over half.", "The gradients are those of the magnetic state, whose order, uneven filling of the orbitals or slight distortion can give a site a gradient or an asymmetry that the structure's symmetry forbids.", "The remaining notes are on the crystal's structure and ground state.", "r²SCAN can make the volume of a compound of divalent Eu 5% too small.", "r²SCAN puts europium's filled 4f states too high, so the real gap may be much wider than r²SCAN's.", "With spin–orbit coupling a gap in r²SCAN+rVV10 is usually too narrow, so it needn't be nearer the real one than the gap without.", "r²SCAN+rVV10 can choose the wrong magnetic order, or give one to a crystal that really has none."], "values": {"sites": {"Eu": {"isomer_shift_mm_per_s": -10.1, "quadrupole_coupling_mm_per_s": 8.29, "Vzz_1e21_V_per_m2": 6.6, "asymmetry": 0, "Vzz_axis": "along c"}}}, "structure": {"cell": {"a": 5.616, "c": 8.792}, "sites": [["Cs", "2g", 0, 0.5, 0.3687], ["Sr", "1a", 0, 0, 0], ["Eu", "1b", 0.5, 0.5, 0], ["Sb", "2g", 0, 0.5, 0.8051]], "relaxed_in": "r²SCAN+rVV10", "starting_structure": "a calculated one from the Open Quantum Materials Database"}, "ground_state": {"method": "r²SCAN+rVV10", "program": "dft", "energy_above_hull_meV_per_atom": 2, "magnetic_order": "antiferromagnetic"}, "notes_on_the_results": {"notes": ["No hyperfine field is given, since in our tests at Eu and Gd its contact part was 3 to 8 times the whole measured field."]}, "run_times": {"this_property": ["r²SCAN+rVV10 single point with electric field gradients (12 atoms, 96 k-points, spin-polarised): 57 s on 16 vCPUs (Intel Xeon)."]}}